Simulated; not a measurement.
{"formula": "TiS3", "space_group": "P2_1/m", "property": "the optical frequencies, with the atoms that move in each", "method": {"name": "lattice dynamics at Γ, starting from the crystal as relaxed in B3LYP", "program": "our DFT code", "run_in": "B3LYP", "as_run": ["Our DFT code calculated the vibrations at Γ by perturbation theory in B3LYP, for the relaxed crystal. The force constants come from a coarser k-mesh than usual, and are corrected by the change that r²SCAN shows between the two."], "in_general": "The harmonic frequencies at the zone centre of the primitive cell are calculated in the ground state's own method and magnetic order, for a metal or an insulator. They leave out the longitudinal shift, anharmonicity and the rest of the zone, so they can't show that a crystal is stable. Against 15 or more crystals' measurements, r²SCAN's and HSE06's highest frequency was typically 2 or 3% off, more if soft. Our DFT code gives the force constants, or VASP the forces on displaced atoms, from which our own scripts take them. The scripts impose the crystal's symmetry and the acoustic sum rule, and find the modes."}, "notes": ["Our DFT code calculated the vibrations at Γ by perturbation theory in B3LYP, for the relaxed crystal. The force constants come from a coarser k-mesh than usual, and are corrected by the change that r²SCAN shows between the two."], "caution": "Some of these results are doubtful; see the notes after them.", "structure": {"cell": {"a": 5.144, "b": 3.455, "c": 12.277, "beta": 91.7}, "sites": [["Ti", "2e", 0.2425, 0.25, 0.391], ["S", "2e", -0.0355, 0.25, 0.7319], ["S", "2e", 0.5681, 0.25, 0.732], ["S", "2e", 0.7475, 0.25, 0.4656]], "relaxed_in": "B3LYP", "starting_structure": "a measured one from the Crystallography Open Database"}, "values": {"lowest_optical_vibration_at_Γ_in_cm⁻¹": 66, "highest_vibration_at_Γ_without_the_longitudinal_shift_in_cm⁻¹": 572}, "notes_on_the_results": {"notes": ["Optical vibrations at Γ in cm⁻¹, each with the element that has the largest share of its kinetic energy: 66 (66% S), 77 (100% S), 83 (100% S), 98 (81% S), 100 (95% S), 107 (72% S), 158 (74% S), 171 (94% S), 206 (96% S), 231 (99% S), 248 (71% Ti), 264 (63% Ti), 270 (88% S), 295 (86% S), 297 (65% S), 299 (82% S), 305 (55% Ti), 362 (54% Ti), 400 (51% Ti), 571 (98% S), 572 (98% S). In a polar crystal these are the transverse frequencies.", "Each element's frequency in cm⁻¹, if one of its atoms moved in every primitive cell, all in step, with the other atoms held, as a root mean square over sites and directions: Ti 254 and S 270. That leaves out the forces between an atom and its own copies, the nearest 3.5 Å away, so an atom that moved alone could be far faster. The root mean square of all the frequencies at Γ, with the three acoustic ones as zero, is 266 cm⁻¹."], "on_the_method": {"caveats": ["Its layers, chains or molecules are all but unbound in this functional, so its volume probably depends on where the relaxation stopped."]}}, "run_times": {"this_calculation": ["Our DFT code, B3LYP DFPT Γ-point phonons with their ground state (8 atoms, 30 k-points): 12 min on 16 vCPUs (AMD EPYC).", "Our DFT code, r²SCAN DFPT Γ-point phonons with their ground state, 2 runs (8 atoms): 64 s (30 k-points) and 2.2 min (168 k-points) on 16 vCPUs (AMD EPYC).", "Together these used 4.1 vCPU-hours."]}}